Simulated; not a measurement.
{"formula": "Ag4In", "space_group": "I4/m", "property": "orbital make-up of the electronic states", "method": {"name": "r²SCAN, with Löwdin's projections of the states", "program": "our DFT code", "known_error": "In our tests on 61 crystals, our DFT code and VASP agreed within 0.05 eV on a centre and 1 point on a share nine times in ten, but another choice of orbitals often changes a share by 10 to 60% of itself, and typically moves a centre by 0.1 eV, or by 0.3 for an early metal's d and 0.7 for a metal's p."}, "notes": ["Our DFT code projects the states on free atoms' orbitals, made orthogonal by Löwdin's method, and our own script averages over energy, so counts and shares are approximate.", "A shell's centre is the mean energy of the middle 80% of its filled states, over all its element's atoms, and its marks are the means around their 10% and 90% points. Its count includes its share of the bonds, so a formally empty shell has one too.", "Energies are from the Fermi level, and states are counted down to −12 eV, or −17 for In 5s and In 5p. A shell may have gaps between its marks, so its centre is a mean and needn't be a level. Weight in a distant band can pull a mark far out, and the centre too.", "Densities of states are of both spins, and are converged to about 5%, except beside narrow peaks and in dips. Those at the Fermi level are averaged over about 0.1 eV, so beside a steep edge they take in its tail.", "These states are calculated without spin–orbit coupling, which would split In 5p."], "caution": "Some of these results are doubtful; see the notes after them.", "values": {"filled_shells": {"Ag 4d": {"electrons_per_atom": 9.8, "centre_eV": -5.0, "lower_mark_eV": -6.2, "upper_mark_eV": -3.8}, "In 5s": {"electrons_per_atom": 1.4, "centre_eV": -5.94, "lower_mark_eV": -8.3, "upper_mark_eV": -1.1}, "In 5p": {"electrons_per_atom": 2.7, "centre_eV": -3.24, "lower_mark_eV": -6.4, "upper_mark_eV": -0.5}}, "states_at_the_fermi_level_per_eV_per_atom": 0.27, "mean_states_per_eV_per_atom_in_ranges_from_the_fermi_level": {"−1.5 to 0 eV": 0.28, "−0.3 to 0 eV": 0.28, "0 to 0.3 eV": 0.26, "0 to 1.5 eV": 0.25}, "shares_at_the_fermi_level_percent": {"In 5p": 38, "Ag 4d": 13, "In 5s": 9, "the rest": 40}, "states_at_the_fermi_level_per_eV_per_atom_of_its_element": {"Ag 4d": 0.044, "In 5s": 0.11, "In 5p": 0.52}}, "structure": {"cell": {"a": 6.597, "c": 4.168}, "sites": [["Ag", "8h", 0.1969, 0.3988, 0], ["In", "2a", 0, 0, 0]], "relaxed_in": "r²SCAN", "starting_structure": "a calculated one from the Alexandria database"}, "ground_state": {"method": "r²SCAN", "program": "our DFT code", "energy_above_hull_meV_per_atom": 2, "magnetic_order": "none"}, "notes_on_the_results": {"notes": ["Within 1.5 eV of the Fermi level the density of states, per eV and atom and averaged over about 0.1 eV, is highest (0.29) at the lower end of that range. Within 1.5 eV of the Fermi level it is lowest (0.22) at +0.80 eV.", "The rest of the states lies in shells that aren't named, such as most elements' outer s, or in no orbital, as between the atoms. At the Fermi level it is so large that the named shells are a poor description. Most metals' empty p shells aren't projected on, so their neighbours' counts and shares take in part of that weight."]}, "run_times": {"this_property": ["Our DFT code, r²SCAN single point with density of states (5 atoms, 10×10×10 k-mesh, 19×19×19 k-mesh for the density of states): 16 s on 16 vCPUs (AMD EPYC)."]}}